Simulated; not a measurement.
{"formula": "Bi2WO6", "space_group": "Aea2", "property": "barrier to an ion's migration", "of": {"ion": "Bi", "charge": 3, "mechanism": "interstitial", "path": "the easiest"}, "method": {"name": "a search for hops in the learned potential PET-MAD, which gave no path to be calculated in r²SCAN", "program": "UPET 0.3.1 and ASE 3.30", "known_error": "For insulators' own interstitials we have compared only four barriers with measurements, and plain r²SCAN was 0.2 to 0.4 eV too low for F in three fluorites, and 0.06 for Ag in AgBr."}, "notes": ["Within one search, any second potential only recalculates the energies, with no atom moved, and its figures aren't given here.", "The values leave out spin–orbit coupling."], "values": {"barrier_eV": null}, "structure": {"cell": {"a": 5.496, "b": 16.562, "c": 5.518}, "sites": [["Bi", "8b", 0.0246, 0.1733, 0], ["W", "4a", 0, 0, 0.463], ["O", "8b", 0.0774, 0.1071, 0.3889], ["O", "8b", 0.2341, 0.2494, 0.7131], ["O", "8b", 0.2434, 0.4795, 0.1703]], "relaxed_in": "r²SCAN", "starting_structure": "a calculated one from the Materials Project"}, "ground_state": {"method": "r²SCAN", "program": "dft", "energy_above_hull_meV_per_atom": 0, "magnetic_order": "none"}, "notes_on_the_results": {"notes": ["No barrier is given, since in the learned potential PET-MAD the atoms round the interstitial rearrange too far for it to be followed from site to site. That rests on structures that the potential relaxed and DFT didn't.", "The remaining notes are on the crystal's structure and ground state.", "Without spin–orbit coupling, a wide gap in r²SCAN of an oxide of Bi is typically within about 10% of the measured edge of absorption."]}, "run_times": {"this_property": ["The learned potential PET-MAD, relaxations and nudged elastic bands for an interstitial's hops, unfinished (73 atoms): 2.0 h on 16 vCPUs (AMD EPYC)."]}}